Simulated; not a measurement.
{"formula": "Ba2MgZn3Ge4", "space_group": "P-4m2", "property": "orbital make-up of the electronic states", "method": {"name": "r²SCAN, with Löwdin's projections of the states", "program": "our DFT code", "known_error": "In our tests on 61 crystals, our DFT code and VASP agreed within 0.05 eV on a centre and 1 point on a share nine times in ten, but another choice of orbitals often changes a share by 10 to 60% of itself, and typically moves a centre by 0.1 eV, or by 0.3 for an early metal's d and 0.7 for a metal's p."}, "notes": ["Our DFT code projects the states on free atoms' orbitals, made orthogonal by Löwdin's method, and our own script averages over energy, so counts and shares are approximate.", "A shell's centre is the mean energy of the middle 80% of its filled states, over all its element's atoms, and its marks are the means around their 10% and 90% points. Its count includes its share of the bonds, so a formally empty shell has one too.", "In our tests against measurement (in arXiv:1505.05245 and arXiv:2007.11150), r²SCAN put the d states of Zn and Cd 1.6 to 3.2 eV too high.", "Energies are from the Fermi level, and states are counted down to −17 eV. A shell may have gaps between its marks, so its centre is a mean and needn't be a level. Weight in a distant band can pull a mark far out, and the centre too.", "Densities of states are of both spins, and are converged to about 5%, except beside narrow peaks and in dips. Those at the Fermi level are averaged over about 0.1 eV, so beside a steep edge they take in its tail.", "The rest of the states lies in shells that aren't named, such as most elements' outer s, or in no orbital, as between the atoms. Most metals' empty p shells aren't projected on, so their neighbours' counts and shares take in part of that weight.", "The empty d shell of Ba is projected on for the shares, and not for the counts.", "The d shell of Ba is wide enough to take in part of the neighbours' states, so its weight at the Fermi level can be too high.", "These states are calculated without spin–orbit coupling, which would split Ba 5p."], "values": {"filled_shells": {"Ba 5p": {"electrons_per_atom": 6.0, "centre_eV": -13.46, "lower_mark_eV": -13.7, "upper_mark_eV": -12.4}, "Zn 3d": {"electrons_per_atom": 10.0, "centre_eV": -7.4, "lower_mark_eV": -7.8, "upper_mark_eV": -7.0}, "Ge 4s": {"electrons_per_atom": 1.7, "centre_eV": -8.16, "lower_mark_eV": -10.0, "upper_mark_eV": -3.7}, "Ge 4p": {"electrons_per_atom": 3.8, "centre_eV": -2.27, "lower_mark_eV": -6.1, "upper_mark_eV": -0.6}}, "states_at_the_fermi_level_per_eV_per_atom": 0.26, "mean_states_per_eV_per_atom_in_ranges_from_the_fermi_level": {"−1.5 to 0 eV": 0.46, "−0.3 to 0 eV": 0.26, "0 to 0.3 eV": 0.21, "0 to 1.5 eV": 0.22}, "shares_at_the_fermi_level_percent": {"Ge 4p": 71, "Ba 5d": 14, "Ge 4s": 5, "Zn 3d": 2, "the rest": 8}, "states_at_the_fermi_level_per_eV_per_atom_of_its_element": {"Ba 5d": 0.18, "Zn 3d": 0.014, "Ge 4s": 0.034, "Ge 4p": 0.46}}, "structure": {"cell": {"a": 4.518, "c": 10.925}, "sites": [["Ba", "2g", 0, 0.5, 0.2549], ["Mg", "1a", 0, 0, 0], ["Zn", "1b", 0.5, 0.5, 0], ["Zn", "2g", 0, 0.5, 0.6274], ["Ge", "1c", 0.5, 0.5, 0.5], ["Ge", "1d", 0, 0, 0.5], ["Ge", "2g", 0, 0.5, 0.863]], "relaxed_in": "r²SCAN", "starting_structure": "a calculated one from the Alexandria database"}, "ground_state": {"method": "r²SCAN", "program": "our DFT code", "energy_above_hull_meV_per_atom": 8, "magnetic_order": "none"}, "notes_on_the_results": {"notes": ["Within 1.5 eV of the Fermi level the density of states, per eV and atom and averaged over about 0.1 eV, is highest (0.77) at the lower end of that range. Within 1.5 eV of the Fermi level it is lowest (0.11) at +0.50 eV."]}, "run_times": {"this_property": ["Our DFT code, r²SCAN single point with density of states, 2 runs (10 atoms, 256 k-points, 1,350-point k-mesh for the density of states): 32 to 34 s each on 16 vCPUs (AMD EPYC).", "Of these, the runs added for the analysis of the shells (methods run: r²SCAN) used 8.5 vCPU-minutes.", "Of these, the runs added for the analysis of the Fermi level (methods run: r²SCAN) used 9.1 vCPU-minutes.", "A calculation may also rest on runs that weren't added for it."]}}